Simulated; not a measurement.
{"formula": "KCu2NbSe4", "space_group": "Ama2", "property": "point defect", "of": {"defect": "F on Se's site", "site": ["Se", "4b", 0.25, 0.2868, 0.4904]}, "method": {"name": "r²SCAN+rVV10 supercell at one k-point, searched from several starting structures in PBEsol, corrected for its size, and set against HSE06's band edges", "program": "VASP 6.6.1, with our DFT code for the band edges and the permittivity, and pydefect 0.10.1 for the correction"}, "notes": ["Charges from +1 to −1 were calculated, in a supercell of 48 atoms whose images lie 9.5 Å apart. There, at one mean-value k-point, away from Γ, VASP relaxed 14 defect structures with PBEsol, and then, with r²SCAN+rVV10, the best at each charge that the defect held. A relaxation stops, often at its first step in the second functional, once it is predicted to gain under 4 meV more in the first or 8 meV in the second, and that gain is counted. One that runs out of steps may have up to 50 meV left. The size correction (after Kumagai and Oba) uses a static permittivity of 8.4 to 14.1 by axis. Of three sites it is on the one that is lowest at a charge of +1, by 0.55 and 0.95 eV in PBEsol. Its other charges were started only there, and on another site its levels may differ.", "F₂ is taken as no richer than at 1000 K and 1 bar, and all else is at 0 K.", "Only the nearest neighbours are listed, so longer bonds may be left out.", "The remaining notes are on the crystal's structure and ground state.", "r²SCAN+rVV10 puts Cu's and Ag's filled d levels too high, so such a compound's gap is typically 0.6 to 1.1 eV too narrow, and can close."], "values": {"host_band_gap_eV": 2.21, "stable_charges": [1, 0, -1], "transition_levels": [{"charges": "+1/0", "above_valence_band_eV": 1.31, "below_conduction_band_eV": 0.9}, {"charges": "0/-1", "above_valence_band_eV": 1.89, "below_conduction_band_eV": 0.32}], "formation_energy_with_fermi_level_at_valence_band_top_eV": {"+1": 0.51, "0": 1.82, "-1": 3.71}, "formation_energy_with_fermi_level_in_mid_gap_eV": 1.61, "growth_for_these_energies": {"favours_the_defect": "most", "chemical_potentials_from_elements_at_0_K_eV": {"F": -4.03, "Se": -0.71}, "in_equilibrium_with": ["elemental Cu", "solid Cu₃NbSe₄ from the Materials Project", "solid K₃NbF₈ (structure by analogy)", "solid KNb₂Se₄ (structure by analogy)"]}, "unpaired_electrons": {"+1": 0, "0": 1, "-1": 0}, "capture_of_a_carrier": {"charge_before": 0, "captures": "hole", "zero_phonon_line_eV": 1.31, "relaxation_energy_eV": 0.44, "mean_phonon_energy_meV": 22, "huang_rhys_factor": 20.1, "classical_barrier_to_nonradiative_capture_eV": 0.43, "emission_peak_if_radiative_eV": 0.87, "emission_width_at_300_K_eV": 0.37}}, "structure": {"cell": {"a": 7.62, "b": 18.814, "c": 5.639}, "sites": [["K", "4b", 0.25, 0.1822, 0], ["Cu", "4a", 0, 0, 0.2634], ["Cu", "4b", 0.25, 0.3929, 0.2453], ["Nb", "4b", 0.25, 0.3895, 0.7454], ["Se", "4b", 0.25, 0.2868, 0.4904], ["Se", "4b", 0.25, 0.4972, 0.4972], ["Se", "8c", 0.0089, 0.1076, 0.4964]], "relaxed_in": "r²SCAN+rVV10", "starting_structure": "a measured one from the Crystallography Open Database"}, "ground_state": {"method": "r²SCAN+rVV10", "program": "our DFT code", "energy_above_hull_meV_per_atom": 0, "magnetic_order": "none"}, "notes_on_the_results": {"notes": ["Aligned by the mean electrostatic potential, HSE06's valence-band top lies 0.42 eV below r²SCAN+rVV10's, and its conduction-band bottom 0.21 eV above r²SCAN+rVV10's, whose gap is 1.59 eV with the supercell's settings. Unless it is said below, a deep level stays put while those edges move, so its depth changes by that edge's shift.", "At a charge of +1, it has 1 Nb at 1.94 Å, where Se had 1 Nb at 2.41 Å and 1 Cu at 2.43 Å (of which 1 Cu is now 3.10 Å away), and lies 0.5 Å off the site. At a charge of 0, with one unpaired electron and 70% of the atoms' spin on one Nb, it has 1 Nb at 2.03 Å and 2 K at 2.72 to 2.81 Å, where Se had 1 Nb at 2.41 Å and 1 Cu at 2.43 Å (of which 1 Cu is now 3.28 Å away), and lies 0.7 Å off the site, and one K atom has moved 1.1 Å towards the defect's site. At a charge of −1, it has 1 Nb at 2.07 Å and 2 K at 2.58 to 2.74 Å, where Se had 1 Nb at 2.41 Å and 1 Cu at 2.43 Å (of which 1 Cu is now 3.21 Å away), and lies 1.0 Å off the site, and one K atom has moved 1.4 Å towards the defect's site.", "At a charge of 0 the defect can capture a hole from the valence-band top, which frees 1.31 eV. The atoms then move, by 7.3 amu^½ Å in mass-weighted distance, and give 0.44 eV to phonons, so the emission peaks at 0.87 eV. Of that relaxation, 0.10 eV is the correction for the cell's size, mostly for the ions' polarisation beyond it. The motion and its forces are only those within the cell. By the forces that set off that motion, the phonons' mean energy is 22 meV, and so the Huang–Rhys factor is 20. That makes the band 0.23 eV wide at half its height in the cold, and 0.37 eV at 300 K. The two states' parabolas cross 0.43 eV up, which is the classical barrier to capture without light. Any error in HSE06's gap passes into these energies. Stiff modes rule the phonons' mean energy, so the Huang–Rhys factor is a lower bound. In our tests in GaN, this method's emission peaks were 0.15 to 0.9 eV too low."], "on_the_method": {"known_error": "Twenty donors' levels were 0.15 eV from measured ones on average, but the seven deeper than 0.1 eV were 0.4 off and the worst 1.4; formation energies were 0.5 eV off for Schottky and Frenkel pairs, nearly all in halides, and a like calculation of neutral oxygen vacancies was 0.8 eV off."}}, "run_times": {"this_property": ["Our DFT code, r²SCAN single point, 2 runs (16 atoms): 21 s (24 k-points) and 43 s (120 k-points) on 4 vCPUs (AMD EPYC).", "Our DFT code, r²SCAN single point with band energies (16 atoms, 24 k-points, bands at 50 k-points): 20 s on 16 vCPUs (AMD EPYC).", "Our DFT code, r²SCAN single point with band energies (16 atoms, 24 k-points, bands at 18 k-points): 38 s on 4 vCPUs (AMD EPYC).", "Our DFT code, HSE06 single point with band energies (16 atoms, 36 k-points, bands at 3 k-points): 4.2 min on 16 vCPUs (AMD EPYC).", "Our DFT code, r²SCAN single point with band energies (16 atoms, 48 k-points, bands at 4 k-points): 33 s on 4 vCPUs (Intel Xeon).", "Our DFT code, r²SCAN DFPT Γ-point phonons, permittivity and Born charges with their ground state (16 atoms, 48 k-points, further k-points of its own for the field's response): 1.9 min on 16 vCPUs (AMD EPYC).", "Our DFT code, r²SCAN DFPT Γ-point phonons with their ground state (16 atoms, 162 k-points): 2.4 min on 16 vCPUs (AMD EPYC).", "pydefect, finite-size charge corrections, 15 runs: 3 to 4 s each on 4 vCPUs (AMD EPYC), summing to 47 s.", "Its runs, timed or not, include those on the perfect crystal, and any on an element, but not those behind its hull of competing phases."]}}